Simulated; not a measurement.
{"formula": "FeSbS", "space_group": "P2_1/c", "property": "Seebeck coefficient against doping and temperature", "of": {"carriers": "holes"}, "method": {"name": "Boltzmann equation at a constant relaxation time, on r²SCAN's bands with spin–orbit coupling", "program": "The DFT code and BoltzTraP2 26.3.1", "known_error": "In our tests on 18 doped crystals with gaps under 1 eV in r²SCAN, it missed 76 measured coefficients by 24 μV/K in the median, and nine in ten by under 100."}, "notes": ["BoltzTraP2 interpolated the bands from 416 k-points that symmetry leaves distinct, and misses further points near the edges by about 1 meV.", "Each mass is that of one parabolic band with as many holes and the same conductivity or Seebeck coefficient. Those are of the holes alone, and count the undoped crystal's own among them.", "The values without an axis are for grains of all orientations side by side. In so low a symmetry the axes are the conductivity's principal ones, which are found anew at each doping and temperature.", "While one sign of carrier conducts, the coefficient depends on how the relaxation time changes with energy, and not on its length. The second set of values has scattering in proportion to the density of states, which in doped crystals missed measurements by more, nearly always falling short, and sometimes had the wrong sign.", "Doping only moves the Fermi level in the static crystal's bands, which is crude at 10²¹ per cm³. Phonon drag and polarons are left out, and whether the crystal can be so doped or so heated isn't calculated."], "caution": "Some of these results are doubtful; see the notes after them.", "structure": {"cell": {"a": 6.018, "b": 5.908, "c": 5.996, "beta": 112.19}, "sites": [["Fe", "4e", 0.1986, 0.0169, 0.1972], ["Sb", "4e", 0.3527, 0.6319, 0.1305], ["S", "4e", 0.1415, 0.137, 0.8288]], "relaxed_in": "r²SCAN", "starting_structure": "a measured one from the Crystallography Open Database"}, "values": {"net_doping_per_cm3": [1e+18, 1e+19, 1e+20, 1e+21], "seebeck_coefficient_microvolt_per_K": {"300 K": [696, 498, 307, 147], "600 K": [568, 602, 408, 216], "900 K": [-108, 86, 423, 255]}, "seebeck_coefficient_with_scattering_by_density_of_states_microvolt_per_K": {"300 K": [579, 381, 190, 42], "600 K": [565, 511, 317, 134], "900 K": [-75, 103, 365, 198]}, "seebeck_coefficient_by_axis_microvolt_per_K": {"best conducting": {"300 K": [689, 492, 302, 147], "600 K": [610, 600, 405, 223], "900 K": [-114, 123, 433, 256]}, "second": {"300 K": [705, 508, 317, 158], "600 K": [633, 611, 416, 213], "900 K": [3, 188, 424, 250]}, "third": {"300 K": [692, 494, 298, 128], "600 K": [386, 587, 397, 208], "900 K": [-226, -101, 401, 261]}}, "conductivity_over_relaxation_time_1e18_per_ohm_m_s": {"300 K": [0.013, 0.13, 1.3, 9.9], "600 K": [0.0096, 0.073, 0.71, 6.4], "900 K": [0.15, 0.15, 0.52, 4.7]}, "conductivity_over_relaxation_time_by_axis_1e18_per_ohm_m_s": {"best conducting": {"300 K": [0.017, 0.17, 1.6, 12], "600 K": [0.011, 0.088, 0.87, 7.8], "900 K": [0.17, 0.17, 0.63, 5.8]}, "second": {"300 K": [0.015, 0.15, 1.4, 11], "600 K": [0.011, 0.086, 0.85, 7.8], "900 K": [0.15, 0.17, 0.61, 5.6]}, "third": {"300 K": [0.0089, 0.088, 0.84, 5.9], "600 K": [0.0065, 0.044, 0.43, 3.7], "900 K": [0.13, 0.12, 0.31, 2.7]}}, "undoped_seebeck_coefficient_microvolt_per_K": {"600 K": -37, "900 K": -129}, "undoped_seebeck_coefficient_with_scattering_by_density_of_states_microvolt_per_K": {"600 K": 132, "900 K": -95}, "undoped_seebeck_coefficient_by_axis_microvolt_per_K": {"best conducting": {"600 K": -148, "900 K": -143}, "second": {"600 K": 115, "900 K": -20}, "third": {"600 K": -70, "900 K": -236}}, "undoped_conductivity_over_relaxation_time_1e18_per_ohm_m_s": {"600 K": 0.0063, "900 K": 0.15}, "undoped_conductivity_over_relaxation_time_by_axis_1e18_per_ohm_m_s": {"best conducting": {"600 K": 0.0072, "900 K": 0.17}, "second": {"600 K": 0.0064, "900 K": 0.15}, "third": {"600 K": 0.0053, "900 K": 0.14}}, "undoped_carriers_of_each_sign_per_cm3": {"600 K": 4.2e+17, "900 K": 1.2e+19}, "fermi_level_below_the_valence_band_top_eV": {"300 K": [-0.14, -0.08, -0.02, 0.06], "600 K": [-0.36, -0.24, -0.12, 0.0], "900 K": [-0.41, -0.38, -0.25, -0.07]}, "conductivity_mass_in_electron_masses": {"300 K": [2.1, 2.1, 2.2, 2.8], "600 K": [3.9, 3.9, 3.9, 4.4], "900 K": [5.6, 5.6, 5.6, 6.0]}, "seebeck_mass_in_electron_masses": {"300 K": [4.8, 4.8, 5.0, 6.0], "600 K": [5.5, 5.5, 5.5, 5.5], "900 K": [5.2, 5.2, 5.2, 5.1]}, "highest_power_factor_over_relaxation_time_1e10_W_per_m_K2_s": {"300 K": 22, "600 K": 30, "900 K": 30}, "doping_at_that_power_factor_per_cm3": {"300 K": 1e+21, "600 K": 1e+21, "900 K": 1e+21}, "seebeck_coefficient_at_that_power_factor_microvolt_per_K": {"300 K": 150, "600 K": 216, "900 K": 255}, "gap_of_these_bands_eV": 0.83}, "ground_state": {"method": "r²SCAN", "program": "dft", "energy_above_hull_meV_per_atom": 114, "magnetic_order": "none"}, "notes_on_the_results": {"notes": ["The undoped crystal's own electrons and holes change the coefficient by 10 μV/K or more up to 10¹⁸ per cm³ at 600 K and up to 10²⁰ at 900 K, and the second set's often at heavier doping and lower temperature too. Those values, of which some even have their sign reversed, hang on the gap, and on giving electrons and holes the same relaxation time. r²SCAN usually makes a gap too narrow.", "The bands have a gap of 0.83 eV, against a gap of 0.84 eV without spin–orbit coupling.", "Within 0.3 eV of their top, the valence bands have maxima at a point near k = (0.46, 0, −0.33) (2 valleys), at the zone-boundary point k = (0.5, 0, 0) (one valley, 0.01 eV lower), at the zone-boundary point k = (0, 0.5, 0.5) (one valley, 0.05 eV lower), at the zone-boundary point k = (0, 0.5, 0.5) (one valley, 0.08 eV lower) and further off at other points. Here k is in the reciprocal axes of the conventional cell. Valleys with a barrier of under 15 meV between them count as one.", "The undoped values hang on the gap, and the coefficient above all on the assumption that electrons and holes have the same relaxation time. At 600 K the two sets disagree even in its sign, so the bands alone don't settle it. At 300 K the gap is too wide for the sums to give them.", "The highest power factor is sought among the dopings of 10¹⁷ to 10²¹ per cm³ that give the coefficient the carriers' own sign, and leave the Fermi level within 0.5 eV of the gap. At 600 and 900 K it is still rising at one of those limits.", "The remaining notes are on the crystal's structure and ground state.", "Without spin–orbit coupling, a narrow gap in r²SCAN of a compound of Sb, Te, Hg or Tl can be too wide as well as too narrow."]}, "run_times": {"this_property": ["r²SCAN+SOC single point with band energies, 4 runs (12 atoms, 96 k-points): from 25 s (bands at 65 k-points) to 47 s (bands at 146 k-points) on 16 vCPUs (AMD EPYC), summing to 2.5 min.", "BoltzTraP2, band interpolation and Boltzmann transport (12 atoms, 16 bands, 416 irreducible k-points): 9 s on 4 vCPUs (AMD EPYC).", "BoltzTraP2, band interpolation and search for valleys (12 atoms, 16 bands, 416 irreducible k-points): 4 s on 4 vCPUs (Intel Xeon).", "Together these used 40 vCPU-minutes."]}}